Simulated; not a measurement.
{"formula": "Y3Pd3Al2", "space_group": "P6_3/mcm", "property": "Bader charges", "method": {"name": "r²SCAN, with Bader's analysis of the density", "program": "our DFT code", "known_error": "In our tests on over 100 crystals, our DFT code's and VASP's mean charges of an element differed by 0.01 e in the median, and by about 0.3 e at most, in perchlorates, where our DFT code's match a calculation with all the electrons."}, "notes": ["A Bader charge is not an oxidation state: in a salt it's usually smaller, and in an alloy it also counts how the atoms share the space.", "Our own script averages the atoms' charges, and gives any maximum of the density on a bond between two like atoms of a non-metal or metalloid to those atoms.", "Electrons between the atoms, as in an electride, count as an atom's unless the density has a maximum there."], "values": {"mean_charges_e": {"Y": 1.43, "Pd": -1.88, "Al": 0.67}, "mean_basin_volumes_Å3": {"Y": 17.8, "Pd": 27.0, "Al": 13.9}}, "structure": {"cell": {"a": 8.18, "c": 5.604}, "sites": [["Y", "6g", 0.2671, 0, 0.25], ["Pd", "6g", 0.5971, 0, 0.25], ["Al", "4d", "1/3", "2/3", 0]], "relaxed_in": "r²SCAN", "starting_structure": "a calculated one from the Alexandria database"}, "ground_state": {"method": "r²SCAN", "program": "our DFT code", "energy_above_hull_meV_per_atom": 92, "magnetic_order": "none"}, "run_times": {"this_property": ["Our DFT code, r²SCAN single point with Bader charges (16 atoms, 324 k-points): 61 s on 4 vCPUs (Intel Xeon)."]}}